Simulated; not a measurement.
{"film": "amorphous WO₃", "guest": "Au", "charge": "+1", "method": "Plane-wave PAW DFT in our DFT code, at Γ, in fixed periodic cells with one added atom of the guest. Many starts were proposed by a learned potential, and r²SCAN found every structure here, with a cutoff of 330 eV, coarse grids and a held total spin. Energies are single points at those structures, with a free spin and the program's search for lower electronic states, in r²SCAN, r²SCAN+rVV10 and PBEsol at 570 eV, and in HSE06 and DD-PBE0 at 510 eV. (The cutoffs are smooth, and the program's warnings quote their upper ends, 10% higher.) Another method may prefer another site, spin or path than r²SCAN's. DD-PBE0 is PBE0 with 1/ε∞ of exact exchange, here 0.29. A full shell with a wide gap was tested for a magnetic state only in r²SCAN. There is no spin–orbit coupling, and no thermal or zero-point term. A cell's highest filled and lowest empty Kohn–Sham levels are given where they lie at the guest, shifted for its images, which can put them outside the gap.", "cells": "The film is modelled by 6 periodic cells, with no surface, which were chosen from 7 for a low energy and a wide gap. First the learned potential PET-MAD-S 1.6 quenched them from the melt at a median rate of about 70 K/ps, with springs to keep hot anions from pairing. r²SCAN, in an earlier build of our DFT code, then aged each by keeping whichever of over 100 local disturbances lowered it, and r²SCAN+rVV10 relaxed it to zero stress. The cells that are wide enough to use are open ones, with large voids and many terminal O. This record uses 2 of them.", "check_against_measurements": "This film and charge haven't been checked. In the method's main check, which it missed, singly charged ions' barriers in SiO₂ and As₂Se₃ were about a quarter too low. Six looser comparisons were from 56% too low to 31% too high, and four disputed or doubtful measurements were missed by factors of 2 to 9.", "known_errors": "Cells' barriers scatter by a median 21% of their mean. A missed chain leaves a barrier too high, and a missed site too low. Searched twice as hard from another seed, 11 barriers under 2.8 eV moved by a mean of 7% (37% at worst). Higher ones are usually too high: 11 moved by a mean of 12% (39% at worst), mostly downwards. The RPA, at r²SCAN's structures, differed from 113 full shells' barriers by a mean of 4%, and VASP's r²SCAN from 14 barriers by 1%. In cells four times as large, 9 barriers at charge +1 moved by a mean of 1.4%, and 3 other saddles weren't found again. Real films have rarer and deeper traps, and other defects, than a few small cells do.", "film_alone": {"atoms_in_a_cell": {"O": 81, "W": 27}, "density_g_per_cm3": 5.0, "gap_at_Γ_eV": {"r²SCAN": 2.71, "r²SCAN+rVV10": 2.71, "PBEsol": 2.35, "HSE06": 3.7, "DD-PBE0": 4.81}}, "definitions": "A cell's barrier is the highest top on the lowest chain of hops found that takes the guest from its lowest site to a site at least 10 Å away, and counts from the lowest site. The search, in r²SCAN, pulled the guest from the low sites in many directions, ran elastic bands between some of them, converged the saddles that mattered, and relaxed to both sides of each. The other methods were run only at the first site and r²SCAN's one or two highest tops, so they can miss their own highest. It's that atom's own barrier, with no field and no other defect. The charge is the whole cell's, and the barrier has no correction for its images. The film's strain energy is that of its atoms as they stand, with the guest taken away, over the untouched film. Its lasting change compares the last site with the first, each emptied and relaxed. Two of the film's atoms count as bonded up to 0.33 Å over their covalent radii's sum, unless both are Si, Ge, B or P and they share two or more N, O or C neighbours. A bond is listed as broken or made only if their distance also changes by over 0.5 Å, and a metal's contacts with metals, Si or Ge aren't listed.", "this_charge's_mean_energy_over_the_stablest_at_mid-gap_eV": {"r²SCAN": 0.27, "HSE06": 0.49}, "mean_barrier_eV": {"r²SCAN": 1.18, "r²SCAN+rVV10": 1.27, "PBEsol": 1.24, "HSE06": 1.07, "DD-PBE0": 1.06}, "methods_spread_percent_of_r²SCAN's": 18, "methods_agree_on_the_cells'_order": false, "rates": {"about": "log₁₀ of the rate a second of such a move, from each method's mean barrier, with an assumed prefactor of 10¹³ a second, no field, and the film and the charge unchanged. An error of 0.2 eV is 1.5 powers of ten at 400 °C.", "100 °C": {"r²SCAN": -2.9, "r²SCAN+rVV10": -4.2, "PBEsol": -3.7, "HSE06": -1.5, "DD-PBE0": -1.3, "r²SCAN's_slowest_and_fastest_cells": [-4.3, -1.7]}, "400 °C": {"r²SCAN": 4.2, "r²SCAN+rVV10": 3.5, "PBEsol": 3.7, "HSE06": 5.0, "DD-PBE0": 5.1, "r²SCAN's_slowest_and_fastest_cells": [3.4, 4.9]}}, "by_cell": {"cell 1": {"search": "304 pulls and 12 bands met 145 sites and 37 converged saddles, in 12,826 force calls, of which the last 4,131 gained little or nothing. It had gone on from a lower site that was found after it first ended.", "barrier_eV": {"r²SCAN": 1.28, "r²SCAN+rVV10": 1.46, "PBEsol": 1.37, "HSE06": 1.0, "DD-PBE0": 0.99}, "r²SCAN": {"lowest_site": {"film's_bonds_changed": {"broken": {"W–O": 11}, "made": {"W–O": 9}}, "neighbours_Å": "O 2.00, O 2.00", "guest's_Bader_charge_e": 0.68, "cell's_moment_μB": 0, "highest_filled_level": {"over_the_film's_valence_edge_eV": 1.23, "share_on_the_guest": 0.69}, "film's_strain_energy_eV": 0.02, "atoms_within_3.6_Å_of_the_guest_xyz": "O 0.67 1.89 -0.04; O -0.33 -1.98 0.06; O -0.48 -0.39 -2.61; O 1.47 -0.84 2.18; O 2.53 -1.07 -1.44; W 2.33 2.10 -0.62; O 3.14 1.22 0.86"}, "highest_top": {"distance_from_the_lowest_site_Å": 7.6, "film's_bonds_changed_since_then": "none", "neighbours_Å": "O 2.19, O 2.42, O 2.49", "guest's_Bader_charge_e": 0.71, "cell's_moment_μB": 0, "highest_filled_level": {"over_the_film's_valence_edge_eV": 0.72, "share_on_the_guest": 0.71}, "film's_strain_energy_eV": 0.4, "atoms_within_3.6_Å_of_the_guest_xyz": "O -0.37 0.76 2.02; O -0.36 -2.31 -0.60; O 0.90 1.14 -2.03; O -2.70 0.42 -0.75; W -1.89 1.06 2.84"}, "hops": [{"top_eV": 0.98, "neighbours_at_the_top_Å": "O 2.11, O 2.39", "next_site_eV": 0.44, "neighbours_there_Å": "O 2.01, O 2.05", "guest_moves_Å": 2.2, "film's_largest_move_Å": 0.4}, {"top_eV": 0.94, "neighbours_at_the_top_Å": "O 2.02, O 2.19, O 2.36", "next_site_eV": 0.04, "neighbours_there_Å": "O 1.96, O 1.99", "guest_moves_Å": 1.9, "film's_largest_move_Å": 1.6}, {"top_eV": 0.84, "neighbours_at_the_top_Å": "O 2.12, O 2.27, O 2.28, O 2.41", "next_site_eV": 0.22, "neighbours_there_Å": "O 1.92, O 1.95", "guest_moves_Å": 3.5, "film's_largest_move_Å": 1.6, "lesser_sites_passed": 6}, {"top_eV": 1.02, "neighbours_at_the_top_Å": "O 2.08, O 2.14, O 2.45", "next_site_eV": 0.3, "neighbours_there_Å": "O 2.00, O 2.02", "guest_moves_Å": 2.0, "film's_largest_move_Å": 0.7}, {"top_eV": 1.28, "neighbours_at_the_top_Å": "O 2.19, O 2.42, O 2.49", "next_site_eV": 0.56, "neighbours_there_Å": "O 2.04, O 2.06", "guest_moves_Å": 2.5, "film's_largest_move_Å": 0.7}, {"top_eV": 1.16, "neighbours_at_the_top_Å": "O 2.15, O 2.27, O 2.50", "next_site_eV": 0.56, "neighbours_there_Å": "O 2.00, O 2.01", "guest_moves_Å": 2.1, "film's_largest_move_Å": 0.7}], "film's_bonds_changed_at_the_end": "none", "lasting_change_in_the_film_eV": 0.0}}, "cell 2": {"search": "324 pulls and 13 bands met 194 sites and 68 converged saddles, in 17,742 force calls, of which the last 174 gained little or nothing.", "barrier_eV": {"PBEsol": 1.11, "HSE06": 1.14, "DD-PBE0": 1.12}, "r²SCAN": {"lowest_site": {"film's_bonds_changed": {"broken": {"W–O": 7}, "made": {"W–O": 7}}, "neighbours_Å": "O 2.00, O 2.01", "guest's_Bader_charge_e": 0.64, "cell's_moment_μB": 0, "highest_filled_level": {"over_the_film's_valence_edge_eV": 0.17, "share_on_the_guest": 0.53}, "film's_strain_energy_eV": -0.55, "atoms_within_3.6_Å_of_the_guest_xyz": "O 0.63 0.79 1.72; O -0.76 -0.84 -1.66; O -2.18 -2.65 -0.18; O -3.35 0.74 0.59; W -2.07 -1.95 -2.02; O 1.33 -2.58 -2.05; W 0.32 0.82 3.47"}, "highest_top": {"distance_from_the_lowest_site_Å": 3.4, "film's_bonds_changed_since_then": "none", "neighbours_Å": "O 2.01, O 2.36, O 2.39", "guest's_Bader_charge_e": 0.67, "cell's_moment_μB": 0, "highest_filled_level": {"over_the_film's_valence_edge_eV": 0.2, "share_on_the_guest": 0.6}, "film's_strain_energy_eV": -0.78}, "hops": [{"top_eV": 0.94, "neighbours_at_the_top_Å": "O 2.11, O 2.49, O 2.62", "next_site_eV": 0.02, "neighbours_there_Å": "O 2.00, O 2.03", "guest_moves_Å": 2.3, "film's_largest_move_Å": 0.6}, {"neighbours_at_the_top_Å": "O 2.01, O 2.36, O 2.39", "next_site_eV": 0.28, "neighbours_there_Å": "O 1.98, O 2.00", "guest_moves_Å": 3.1, "film's_largest_move_Å": 0.3, "lesser_sites_passed": 1}, {"top_eV": 0.88, "neighbours_at_the_top_Å": "O 2.11, O 2.17, O 2.35", "next_site_eV": 0.43, "neighbours_there_Å": "O 1.96, O 2.00", "guest_moves_Å": 1.8, "film's_largest_move_Å": 0.3}, {"top_eV": 0.96, "neighbours_at_the_top_Å": "O 2.13, O 2.14, O 2.51", "next_site_eV": 0.25, "neighbours_there_Å": "O 2.00, O 2.06", "guest_moves_Å": 2.2, "film's_largest_move_Å": 0.7}, {"top_eV": 0.94, "neighbours_at_the_top_Å": "O 2.15, O 2.22", "next_site_eV": 0.0, "neighbours_there_Å": "O 2.00, O 2.00", "guest_moves_Å": 2.2, "film's_largest_move_Å": 1.1, "lesser_sites_passed": 1}, {"top_eV": 1.0, "neighbours_at_the_top_Å": "O 2.10, O 2.19, O 2.51", "next_site_eV": 0.57, "neighbours_there_Å": "O 2.02, O 2.08, O 2.60", "guest_moves_Å": 2.3, "film's_largest_move_Å": 1.4}], "film's_bonds_changed_at_the_end": "none", "lasting_change_in_the_film_eV": 0.0}}}, "doubts": ["Some of these results are doubtful; see the notes after them."], "notes_on_the_results": {"doubts": ["The search in cell 2 was still finding lower chains or sites near its end."]}, "run_times": ["further relaxations at one charge, in r²SCAN at the searches' cutoff, in our DFT code, 2 runs (109 atoms): 139 to 155 s each on one H100.", "a stretch of the search for hops, in r²SCAN at the searches' cutoff, in our DFT code, 3 runs (109 atoms): 701 to 2,106 s each on one H100.", "bands that could complete a lower chain, in r²SCAN at the searches' cutoff, in our DFT code, 2 runs (109 atoms): 30 to 40 s each on one H100.", "relaxations of the film with the guest taken out, in r²SCAN at the searches' cutoff, in our DFT code, 3 runs (108 atoms): 274 to 472 s each on 4 vCPUs (AMD EPYC 9755).", "single points in r²SCAN, with the search for lower states, in our DFT code, 9 runs (108 to 109 atoms): 222 to 1,224 s each on 8 vCPUs (AMD EPYC 9755).", "single points in r²SCAN, then r²SCAN+rVV10, then PBEsol, with the search for lower states, in our DFT code, 6 runs (109 atoms): 260 to 390 s each on 8 vCPUs (AMD EPYC 9755).", "single points in HSE06, then DD-PBE0, with the search for lower states, in our DFT code, 6 runs (109 atoms): 18 to 46 s each on one H100."]}